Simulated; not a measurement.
{"formula": "Mg2Rh", "space_group": "Cmcm", "property": "electric field gradients and quadrupole couplings", "method": {"name": "r²SCAN", "program": "dft", "known_error": "In our tests on 74 crystals, 83 quadrupole couplings of various elements lay typically 10% from the measured ones, and within 25% four times in five, though small ones can be far off."}, "notes": ["The gradients are for atoms at rest. Vzz is the tensor's principal value of largest size. A coupling is the size of eQVzz/h, for the isotope's tabulated quadrupole moment Q (Stone, IAEA, INDC(NDS)-0833, 2021). A site's number counts its element's sites in the structure's order."], "caution": "Some of these results are doubtful; see the notes after them.", "structure": {"cell": {"a": 3.207, "b": 13.604, "c": 4.482}, "sites": [["Mg", "4c", 0, 0.0635, 0.25], ["Mg", "4c", 0, 0.7439, 0.25], ["Rh", "4c", 0, 0.399, 0.25]], "relaxed_in": "r²SCAN", "starting_structure": "a calculated one from the Alexandria database"}, "values": {"sites": {"Mg1": {"Vzz_1e21_V_per_m2": 0.69, "asymmetry": 0.89, "Vzz_axis": "along b", "isotope": "25Mg", "quadrupole_coupling_size_MHz": 3.31, "highest_NQR_line_MHz": 0.891}, "Mg2": {"Vzz_1e21_V_per_m2": -1.15, "asymmetry": 0.16, "Vzz_axis": "along b", "isotope": "25Mg", "quadrupole_coupling_size_MHz": 5.52, "highest_NQR_line_MHz": 1.65}, "Rh": {"Vzz_1e21_V_per_m2": -4.0, "asymmetry": 0.05}}}, "ground_state": {"method": "r²SCAN", "program": "dft", "energy_above_hull_meV_per_atom": 31, "magnetic_order": "none"}, "notes_on_the_results": {"notes": ["At Rh, a coarser mesh of k-points may change the gradient by up to a quarter, or by 0.04 × 10²¹ V/m² where it is small.", "Where the asymmetry is near 1, Vzz's sign and axis say little.", "The remaining notes are on the crystal's structure and ground state.", "The crystal lies 31 meV per atom above another structure of this formula, one from the Materials Project in space group I4/mmm."]}, "run_times": {"this_property": ["r²SCAN single point with electric field gradients (6 atoms, 3,960 k-points): 16 s on 16 vCPUs (AMD EPYC).", "r²SCAN single point with electric field gradients (6 atoms, 1,920 k-points): 26 s on 4 vCPUs (AMD EPYC).", "Together these used 6.0 vCPU-minutes."]}}